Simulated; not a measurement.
{"formula": "CrCmO3", "space_group": "Pnma", "property": "refractive index and optical absorption", "method": {"name": "r²SCAN+U by independent particles, moved to HSE06's gap, without excitons, local fields, phonons or spin–orbit coupling", "program": "dft", "known_error": "We have no test on magnets, and in our tests on 54 other crystals with direct gaps over 1.2 eV, it missed the refractive index measured below the gap by 3% on average."}, "notes": ["Spin–orbit coupling, which is left out, narrows the band gap by an estimated 0.18 eV, and may move the onsets by as much.", "The onsets share the error of HSE06's gap. We have no test on such magnets, and in our tests on four magnetic dioxides of actinides HSE06 missed the measured gap by 0.3 eV on average.", "The remaining notes are on the crystal's structure and ground state.", "Nearly all the compounds of Cm from which the hull is built are copies of like elements' compounds, so a missing competing phase is likelier than usual.", "In our tests on oxides, the gap in r²SCAN with a U missed measured ones by 0.5 eV on average, and was about as often too wide as too narrow.", "With spin–orbit coupling a gap in r²SCAN+U is usually too narrow, so it needn't be nearer the real one than the gap without.", "r²SCAN+U can choose the wrong magnetic order, or give one to a crystal that really has none."], "values": {"refractive_index_at_long_wavelengths": 2.22, "electronic_permittivity": 4.94, "refractive_index_at_589_nm": 2.27, "refractive_index_at_589_nm_by_polarisation": {"along a": 2.28, "along b": 2.26, "along c": 2.28}, "birefringence_at_long_wavelengths": 0.02, "birefringence_at_589_nm": 0.022, "abbe_number": 33, "onset_of_direct_absorption_at_1_per_μm_eV": 4.54, "onset_above_band_gap_eV": 0.22, "onset_of_direct_absorption_at_10_per_μm_eV": 5.05, "direct_absorption_at_589_nm_per_μm": 0, "efficiency_of_an_ideal_solar_cell_0.5_μm_thick_by_direct_absorption_percent": 0.0}, "structure": {"cell": {"a": 5.537, "b": 7.691, "c": 5.389}, "sites": [["Cr", "4a", 0, 0, 0], ["Cm", "4c", 0.052, 0.25, 0.4874], ["O", "4c", 0.4772, 0.25, 0.5875], ["O", "8d", 0.2075, 0.5462, 0.7057]], "relaxed_in": "r²SCAN+U (U = 1 eV on Cr)", "starting_structure": "a guess, made by putting other elements into another crystal's structure, with its cell estimated from like compounds, by learned potentials and a fit to DFT's volumes"}, "ground_state": {"method": "r²SCAN+U", "program": "dft", "energy_above_hull_meV_per_atom": 0, "magnetic_order": "antiferromagnetic"}, "notes_on_the_results": {"notes": ["Every transition is moved up by 1.50 eV, which makes the least direct gap 4.38 eV, as in HSE06. The band gap in HSE06 is 4.32 eV, and without phonons nothing is absorbed between the two.", "The transition across r²SCAN+U's least direct gap, at Γ, is forbidden or nearly so: its Kane energy 2|p|²/m is under 0.01 eV. The first transition at that point whose mean Kane energy is 1 eV or more lies 1.49 eV higher.", "The polarisations' onsets lie close together: their spread, from where one reaches 1 per μm to where all do, is 0.07 eV.", "Up to 11 eV, the mean ε₂, smoothed by 0.1 eV, has peaks of 4.9 at 6.4 eV and 7.1 at 9.0 eV.", "In a magnet one shift for all transitions is crude, and those within an ion's own shell, which colour many such crystals, are missing. Its magnetic order, with its orbitals, has less symmetry than the given structure, and so adds to any difference between polarisations. Domains, or warmth, would average that part out. If p, d or f levels of Cm form a band edge, spin–orbit coupling mixes them, which can brighten a weak or forbidden transition, though not one that parity forbids. r²SCAN+U misplaces the f levels of Cm, so the transitions from or to them are unreliable."]}, "run_times": {"this_property": ["HSE06 single point with band energies (20 atoms, 32 k-points, bands at 3 k-points, spin-polarised): 5.4 min on 16 vCPUs (Intel Xeon).", "r²SCAN+U single point with independent-particle optics, 2 runs (20 atoms, 180 k-points, spin-polarised): 3.0 min (1 k-point for the optics, 98 empty bands) and 21 min (122 empty bands, k·p interpolation between the k-points) on 16 vCPUs.", "Together these used 7.8 vCPU-hours."]}}